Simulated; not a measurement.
{"formula": "Ba2NdPaO6", "space_group": "Fm-3m", "property": "relaxed structure and formation energy", "method": {"name": "r²SCAN", "program": "Our DFT code, and our DFT code for spin–orbit coupling", "known_error": "On compounds of Pa to Cm in our tests, with or without rVV10, it missed over 50 measured formation enthalpies by 0.07 to 0.08 eV per atom and 147 volumes by 2.2% on average. Its competing phases and elements may have used any of our builds. Put on one zero, their energies agreed within 0.13 meV per atom in nine of ten, but about one magnetic run in fifty ended in another state."}, "notes": ["A learned potential took the relaxation's first steps, and DFT finished it. No distortion of lower symmetry was looked for, except any that an order of spins or orbitals brings, so the crystal may be unstable against one.", "The values with spin–orbit coupling rest on a further run, with no atom moved. All the others leave it out. With Pa to Cm we haven't tested the coupling's effect on the formation energy against measurement, and it can differ much between functionals and between programs.", "The hull is built from a list of measured and predicted phases of these elements, in the same method. Most of those were relaxed by a learned potential and then loosely by DFT, which in a few left the potential's cell as it was.", "The formation energy is relative to bcc Ba, double hcp Nd, tetragonal Pa and O₂ molecules.", "Our list of phases has no other structure of this formula, so none was compared.", "Few compounds of Pa have been made, so a missing competing phase is likelier than usual.", "The relaxed crystal is itself among the listed phases, one from the Materials Project.", "Nd is calculated as trivalent, with its 4f electrons held in the core, so their moment and levels are left out. Its PAW file is pslibrary's, regenerated with an added f projector that was set by agreement with VASP.", "Protactinium has no stable isotope, so this crystal is radioactive.", "Where empty 5f levels set the gap, that in r²SCAN can be far narrower than a hybrid functional's, and we haven't tested it against measurement.", "With spin–orbit coupling a gap in r²SCAN is usually too narrow, so it needn't be nearer the real one than the gap without."], "values": {"formation_energy_eV_per_atom": -3.492, "energy_above_hull_meV_per_atom": 28, "band_gap_eV": 3.89, "gap_is_direct": true, "least_direct_gap_eV": 3.89, "density_g_per_cm3": 6.85, "volume_Å3_per_atom": 18.09, "magnetic_order_without_4f_moments": "none", "formation_energy_with_spin_orbit_eV_per_atom": -3.506, "band_gap_with_spin_orbit_eV": 3.57, "least_direct_gap_with_spin_orbit_eV": 3.59, "dimensions_of_bonding": 3, "is_polar": false, "nearest_neighbours_Å": {"Pa–O": 2.17, "Nd–O": 2.32, "Ba–O": 3.18}, "neighbours": {"Ba": "12 O at 3.18 Å [BaO₁₂ cuboctahedron]", "Nd": "6 O at 2.32 Å [NdO₆ octahedron]", "Pa": "6 O at 2.17 Å [PaO₆ octahedron]", "O": "1 Pa at 2.17 Å, 1 Nd at 2.32 Å and 4 Ba at 3.18 Å"}, "shortest_distances_of_other_pairs_Å": {"Ba–Nd": 3.89, "Ba–Pa": 3.89}, "lowest_mixture_of_other_formulas": [{"formula": "Ba4Pa2O9", "space_group": "P2_1/c", "share_of_atoms": 0.75, "formation_energy_eV_per_atom": -3.489, "structure_is_by_analogy": true}, {"formula": "Nd2O3", "space_group": "Ia-3", "share_of_atoms": 0.25, "formation_energy_eV_per_atom": -3.616, "structure_is_from": "the Materials Project"}], "energy_above_that_mixture_meV_per_atom": 28}, "structure": {"cell": {"a": 8.978}, "sites": [["Ba", "8c", 0.25, 0.25, 0.25], ["Nd", "4a", 0, 0, 0], ["Pa", "4b", 0.5, 0.5, 0.5], ["O", "24e", 0.2588, 0, 0]], "relaxed_in": "r²SCAN", "before_relaxation": {"source": "a calculated one from the Materials Project", "space_group": "Fm-3m", "cell": {"a": 9.037}, "sites": [["Ba", "8c", 0.25, 0.25, 0.25], ["Nd", "4a", 0, 0, 0], ["Pa", "4b", 0.5, 0.5, 0.5], ["O", "24e", 0.2587, 0, 0]]}}, "notes_on_the_results": {"notes": ["Through its 12 O, Ba shares faces with 6 Ba, 4 Nd and 4 Pa, and corners with 12 Ba. Through its 6 O, Nd shares faces with 8 Ba, and corners with 6 Pa. Through its 6 O, Pa shares faces with 8 Ba, and corners with 6 Nd.", "Formation energies here have false steps from one lanthanide to the next. In our tests against measurement, and relative to La₂O₃, the sesquioxides in plain r²SCAN are bound too weakly by 0.4 eV for each Pr, 0.25 for Nd and 0.1 for Sm, and too strongly for Tb to Tm. The steps are smaller in alloys. The energy above the hull mostly cancels these steps. These calculations overstate the lanthanides' contraction. In our r²SCAN tests against measured cells, insulators' volumes were typically 2% too large with Pr or Nd and 1 to 2% too small with Dy to Tm, against 0.5% too large with Y, La or Lu.", "No moments survive from a start with parallel spins.", "The band gap is direct, at X. The conduction bands are as low at L, to within 0.01 eV.", "The earlier builds can't add it with PAW files that hold 4f electrons in the core. The two runs' gaps are 3.60 eV with the coupling and 3.92 eV without it, and the gap that is given adds that change to the ground state's own."]}, "run_times": {"relaxation_and_ground_state": ["The learned potential PET-OMat, first guess at the structure, which DFT may not use (10 atoms): 10 s on 4 vCPUs (AMD EPYC).", "Our DFT code, r²SCAN single point, 2 runs (10 atoms): 8 s (6×6×6 k-mesh) and 10 s (4×4×4 k-mesh, spin-polarised) on 4 vCPUs (Intel Xeon).", "Our DFT code, r²SCAN relaxation (10 atoms, 4×4×4 k-mesh, 5 steps): 15 s on 4 vCPUs (Intel Xeon).", "Our DFT code, r²SCAN single point with band energies, 2 runs (10 atoms, 4×4×4 k-mesh): 9 s (bands at 32 k-points) and 15 s (bands at 27 k-points) on 4 vCPUs (Intel Xeon).", "Our DFT code, r²SCAN single point with band energies (10 atoms, 3×3×3 k-mesh, bands at 8 k-points): 24 s on 4 vCPUs (Intel Xeon).", "Our DFT code, r²SCAN+SOC single point with band energies (10 atoms, 3×3×3 k-mesh, bands at 8 k-points, with a search for the band edges over many further k-points): 39 s on 4 vCPUs (Intel Xeon).", "Together these used 8.7 vCPU-minutes."]}}